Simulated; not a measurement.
{"formula": "ErAgSn", "space_group": "P6_3mc", "property": "electric field gradients and quadrupole couplings", "method": {"name": "r²SCAN", "program": "our DFT code", "known_error": "In our tests on 74 crystals, 83 quadrupole couplings of various elements lay typically 10% from the measured ones, and within 25% four times in five, though small ones can be far off."}, "notes": ["The gradients are for atoms at rest. Vzz is the tensor's principal value of largest size.", "Spin–orbit coupling is left out, which can move the gradients at and beside Sn. In our tests it moved some heavy elements' by next to nothing, and Bi's in Bi₂Se₃ by over half.", "In our tests on five metals of lanthanides with 4f in the core, each relaxed in both codes, our DFT code's and VASP's gradients at atoms other than the lanthanide and Pt differed by up to a quarter, and small ones and their asymmetries by more.", "The remaining notes are on the crystal's structure and ground state.", "Er is calculated as trivalent, with its 4f electrons held in the core, so their moment and levels are left out. Its PAW file is pslibrary's, regenerated with an added f projector that was set by agreement with VASP.", "The ground state's values with spin–orbit coupling are our DFT code's without it, plus the changes that VASP finds in r²SCAN, since our DFT code can't add it with our PAW files that hold 4f electrons in the core."], "caution": "Some of these results are doubtful; see the notes after them.", "values": {"sites": {"Er": {"Vzz_1e21_V_per_m2": null}, "Ag": {"Vzz_1e21_V_per_m2": 0.98, "asymmetry": 0.0, "Vzz_axis": "along c (towards a neighbouring Sn)"}, "Sn": {"Vzz_1e21_V_per_m2": 5.72, "asymmetry": 0.0}}}, "structure": {"cell": {"a": 4.673, "c": 7.358}, "sites": [["Er", "2a", 0, 0, 0], ["Ag", "2b", "1/3", "2/3", 0.1802], ["Sn", "2b", "1/3", "2/3", 0.7794]], "relaxed_in": "r²SCAN", "starting_structure": "a calculated one from the Materials Project"}, "ground_state": {"method": "r²SCAN", "program": "our DFT code", "energy_above_hull_meV_per_atom": 0, "magnetic_order_without_4f_moments": "none"}, "notes_on_the_results": {"notes": ["In 10²¹ V/m², Vzz comes out as −3.52 (asymmetry 0.00) at Er. That isn't given as a value, since the 4f electrons are frozen as a round shell, which leaves out their own gradient.", "By Löwdin's projections, Ag's d orbitals hold 9.73 electrons, and dxy + dx²−y² − (dxz + dyz)/2 − dz² is −0.04, with z along the axis of Vzz. These counts move charge from anions to cations, so they compare only between sites with like neighbours, and to about 0.03 electron. A positive imbalance makes Vzz more positive, but uneven p orbitals, which aren't counted, often outweigh it.", "At Sn, a coarser mesh of k-points may change the gradient by up to a quarter, or by 0.04 × 10²¹ V/m² where it is small.", "The remaining notes are on the crystal's structure and ground state.", "Learned potentials relaxed some other structures of this formula and put them higher, and DFT didn't calculate them, so one may still be lower."]}, "run_times": {"this_property": ["Our DFT code, r²SCAN single point with electric field gradients, 2 runs (6 atoms): 18 s (1,764 k-points) and 30 s (3,300 k-points) on 4 vCPUs (AMD EPYC).", "Our DFT code, r²SCAN single point (6 atoms, 847 k-points): 18 s on 4 vCPUs (AMD EPYC).", "Together these used 4.4 vCPU-minutes."]}}